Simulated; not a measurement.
{"series": "The residual resistivity of W (bcc) with Ni on sites of W", "what_changes": "their number", "about": "These values are gathered from the members' own records, and the series may have further members that aren't given here. A pair of members is compared in the methods that have both. The methods disagree on it if two put it in opposite orders, each by more than any stated margin, and it's otherwise too close to tell if one is within that margin. Signs are counted likewise. A percentage is null where the mean size is within the margin. Agreement between methods doesn't show that they're right.", "quantities": [{"quantity": "the residual resistivity, in µΩ·cm", "methods_and_checks": ["The Kubo–Greenwood formula on plane-wave DFT in VASP, with our own extrapolation from an added scattering rate η to none, in three random supercells of about 200 sites, with their atoms at rest after relaxations by a learned potential and then PBEsol. The cells' scatter leaves a value unsure by several per cent or more, in all the methods alike, so close members' order is unsure. We didn't calculate whether a crystal would hold so much disorder. We compared about 680 of our results with about 3 defects for each 100 sites, in PBEsol, with the dilute limit by another method and program, which they needn't match exactly. In hosts with ample carriers, about 530 defects with no spin gave a median of 0.99 times that limit, with four fifths between 0.78 and 1.22 times, and all between 0.3 and 2.5. Another 70 weak scatterers, whose limit is under 5 µΩ·cm, gave 0.8 to 2.3 times, and 34 that were run with spin 0.2 to 1.9. In semimetals and other hosts with few carriers, 46 gave 0.1 to 3.3 times. That leaves out the cases that we call unresolved and ten whose guests lay in another place, and no larger amount was compared. The functionals share these errors, so their spread is no bound on them. This method narrowly passed its lab check on crystals. r²SCAN (or PBEsol, for three with moments) was off by a factor of 1.32 on average, where our limit for passing is 1.35, against the measured residual resistivities of 21 crystals with 2 to 26% of vacancies or solutes. It gave 0.6 to 1.3 times the measured value, but 3.5 times for one nitride whose perfect crystal is unstable. It put in the right order all ten pairs that differ only in amount, and whose measured values differ by over 20%. None had interstitials or exchanged atoms, and none was of NiAl, TiN, Ru, Mo, Rh or Ir."], "members": [{"member": "3.0 for each 100 of all its sites", "r²SCAN": 20.4, "PBEsol": 20.8, "LDA": 20.5}, {"member": "12.0 for each 100 of all its sites", "r²SCAN": 62.3, "PBEsol": 62.0, "LDA": 61.3}], "agreement": {"margin": 2.0, "all methods": {"on_each_member's_sign": {"agree": 2, "disagree": 0}, "on_each_pair's_order": {"agree": 1, "disagree": 0}}, "PBEsol against r²SCAN": {"on_each_member's_sign": {"agree": 2, "disagree": 0}, "on_each_pair's_order": {"agree": 1, "disagree": 0}, "mean_difference": 0.05, "mean_absolute_difference_as_percent_of_the_mean_size": 0.8, "mean_absolute_difference_in_changes_between_members_as_percent_of_their_mean_size": 1.7}, "LDA against r²SCAN": {"on_each_member's_sign": {"agree": 2, "disagree": 0}, "on_each_pair's_order": {"agree": 1, "disagree": 0}, "mean_difference": -0.45, "mean_absolute_difference_as_percent_of_the_mean_size": 1.3, "mean_absolute_difference_in_changes_between_members_as_percent_of_their_mean_size": 2.6}}}]}